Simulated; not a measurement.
{"formula": "PrOs4B4", "space_group": "P4_2/n", "property": "plasma frequency and Fermi velocity", "method": {"name": "r²SCAN", "program": "Our DFT code and BoltzTraP2 26.3.1", "known_error": "In our tests on 28 metals, its plasma frequencies missed the measured ones by 13% in the median and were mostly too high, most of all in the magnets Fe and FeSn, at 1.7 and 2.6 times the measured."}, "notes": ["BoltzTraP2 interpolated the bands from 324 irreducible k-points. The sums over the Fermi surface are at 300 K, without spin–orbit coupling. The plasma frequency is Drude's, unscreened. All electrons are taken to have one mean free path λ, which isn't calculated. Correlations that make electrons heavier are left out.", "The remaining notes are on the crystal's structure and ground state.", "Pr is calculated as trivalent, with its 4f electrons held in the core, so their moment and levels are left out. Its PAW file is pslibrary's, regenerated with an added f projector that was set by agreement with VASP.", "The ground state's values with spin–orbit coupling are our DFT code's without it, plus the changes that VASP finds in r²SCAN, since our DFT code can't add it with our PAW files that hold 4f electrons in the core."], "values": {"plasma_frequency_eV": 2.06, "rms_fermi_velocity_1e5_m_per_s": 1.68, "resistivity_times_mean_free_path_1e-16_ohm_m2": 21.2, "lowest_plasma_frequency_eV": 2.01, "highest_plasma_frequency_eV": 2.16, "resistivity_times_mean_free_path_along_best_axis_1e-16_ohm_m2": 18.8, "resistivity_times_mean_free_path_along_worst_axis_1e-16_ohm_m2": 22.5}, "structure": {"origin_choice": 2, "cell": {"a": 7.613, "c": 3.986}, "sites": [["Pr", "2a", 0.25, 0.25, 0.25], ["Os", "8g", 0.1044, 0.6442, 0.1395], ["B", "8g", 0.0314, 0.9145, 0.1406]], "relaxed_in": "r²SCAN", "starting_structure": "a calculated one from the Materials Project"}, "ground_state": {"method": "r²SCAN", "program": "our DFT code", "energy_above_hull_meV_per_atom": 0, "magnetic_order_without_4f_moments": "none"}, "notes_on_the_results": {"notes": ["The plasma frequency is 2.01 eV in the ab plane and 2.16 along c, with a root mean square of 2.06. On their own k-mesh, these sums have 0.74 states per eV and atom at the Fermi level.", "The resistivity times λ is 22.5 × 10⁻¹⁶ Ω m² in the ab plane and 18.8 along c, with a harmonic mean of 21.2."]}, "run_times": {"this_property": ["Our DFT code, r²SCAN single point with band energies, 5 runs (18 atoms, 192 k-points): from 13 s (bands at 50 k-points) to 24 s (bands at 324 k-points) on 16 vCPUs (AMD EPYC), summing to 93 s.", "BoltzTraP2, band interpolation and Boltzmann transport, 3 runs (18 atoms, 7 bands): from 3 s (50 irreducible k-points) to 4 s (324 irreducible k-points) on 4 vCPUs (Intel Xeon), summing to 10 s.", "Together these used 25 vCPU-minutes."]}}